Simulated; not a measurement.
{"formula": "LaTa3O9", "space_group": "C2/m", "property": "point defect", "of": {"defect": "F on O's site", "site": ["O", "4i", 0.3248, 0, 0.0004]}, "method": {"name": "r²SCAN supercell at one k-point, searched from several starting structures in PBEsol, corrected for its size, and set against HSE06's band edges", "program": "VASP 6.6.1, with our DFT code for the band edges and the permittivity, and pydefect 0.10.1 for the correction"}, "notes": ["Only the nearest neighbours are listed, so longer bonds may be left out. In such a compound of Ta, HSE06's gap may be too wide as well as too narrow, and the levels' depths err with it. The edges' error also passes into the formation energies of charged states, and of those with a shallow or localised carrier.", "The remaining notes are on the crystal's structure and ground state.", "The gap in r²SCAN is typically 20 to 30% too narrow, by our tests."], "caution": "Some of these results are doubtful; see the notes after them.", "structure": {"cell": {"a": 16.651, "b": 5.541, "c": 9.689, "beta": 125.02}, "sites": [["La", "4i", 0.1681, 0, 0.0008], ["Ta", "4i", 0.0846, 0, 0.2518], ["Ta", "4i", 0.2473, 0, 0.734], ["Ta", "4i", 0.424, 0, 0.26], ["O", "2a", 0, 0, 0], ["O", "2d", 0, 0.5, 0.5], ["O", "4i", 0.1656, 0, 0.4963], ["O", "4i", 0.3248, 0, 0.0004], ["O", "8j", 0.0091, 0.2406, 0.7673], ["O", "8j", 0.165, 0.2412, 0.233], ["O", "8j", 0.1734, 0.2495, 0.7703]], "relaxed_in": "r²SCAN", "starting_structure": "a calculated one from the Materials Project"}, "values": {"host_band_gap_eV": 3.79, "stable_charges": [1, 0], "transition_levels": [{"charges": "+1/0", "above_valence_band_eV": 3.79, "below_conduction_band_eV": 0.0, "kind": "shallow donor"}], "formation_energy_with_fermi_level_at_valence_band_top_eV": {"+1": -3.63, "0": 0.16}, "formation_energy_with_fermi_level_in_mid_gap_eV": -1.73, "growth_for_these_energies": {"favours_the_defect": "most", "chemical_potentials_from_elements_at_0_K_eV": {"F": -4.83, "O": -4.37}, "in_equilibrium_with": ["the phases into which the crystal would decompose, in its place", "elemental Ta", "solid LaTa₇O₁₉ from the Materials Project", "solid LaTaO₄ from the Materials Project", "solid La₂Ta₂O₇F₂ (structure by analogy)"]}}, "ground_state": {"method": "r²SCAN", "program": "our DFT code", "energy_above_hull_meV_per_atom": 16, "magnetic_order": "none"}, "notes_on_the_results": {"notes": ["Charges from +1 to −1 were calculated, in a supercell of 78 atoms whose images lie 9.7 Å apart. There, at one mean-value k-point, away from Γ, VASP relaxed twelve defect structures with PBEsol, and then, with r²SCAN, the best at each charge that the defect held. A relaxation stops, often at its first step in the second functional, once it is predicted to gain under 4 meV more in the first or 8 meV in the second, and that gain is counted. One that runs out of steps may have up to 50 meV left. The size correction (after Kumagai and Oba) uses a static permittivity of 58 to 131 by axis. Of three sites it is on the one that is lowest at a charge of +1, by 0.44 and 0.49 eV in PBEsol. Its other charges were started only there, and on another site its levels may differ. Of the seven sites that O has, only three were calculated.", "Aligned by the mean electrostatic potential, HSE06's valence-band top lies 0.70 eV below r²SCAN's, and its conduction-band bottom 0.26 eV above r²SCAN's, whose gap is 2.83 eV with the supercell's settings. These values leave out spin–orbit coupling, which narrows the ground state's gap by 0.05 eV. Unless it is said below, a deep level stays put while those edges move, so its depth changes by that edge's shift.", "The level (+1/0) is shallow: no deeper state of its electron was found by a search that began in PBEsol, and a hydrogen-like model with a calculated band mass of 0.51 free-electron masses binds it by under 0.01 eV.", "At a charge of +1, it has 2 Ta at 2.20 Å, 8 O at 2.58 to 2.66 Å and 3 La at 2.84 to 2.87 Å, where O had 2 Ta at 2.07 to 2.12 Å, 8 O at 2.60 to 2.76 Å and 3 La at 2.61 to 2.77 Å.", "These energies put the crystal 8 meV per atom above its competing phases of other formulas, which is within the functional's error, so it is taken as level with them, which narrows the chemical potentials' range or fixes them.", "At a charge of −1 the extra electrons spread widely from each of the search's usual starting structures that settled in PBEsol, whose conduction band lies too low. So four distorted starting structures were relaxed again at a k-point where that band lies 0.39 eV higher. None gave a settled structure with those electrons localised in the gap. A DX centre isn't ruled out.", "F₂ and O₂ are taken as no richer than at 1000 K and 1 bar, and all else is at 0 K. With the Fermi level less than 3.63 eV above the valence-band top its energy is below zero, so it would form until it had pushed the Fermi level back.", "The remaining notes are on the crystal's structure and ground state.", "The crystal lies 16 meV per atom above another structure of this formula, one built by analogy with a form of PrTa₃O₉, in space group P2_1/m.", "Another structure of this formula, a measured one (COD 1540895) in space group Pnma, lies 12 meV per atom below the crystal."], "on_the_method": {"known_error": "Twenty donors' levels were 0.15 eV from measured ones on average, but the seven deeper than 0.1 eV were 0.4 off and the worst 1.4; formation energies were 0.5 eV off for Schottky and Frenkel pairs, nearly all in halides, and a like calculation of neutral oxygen vacancies was 0.8 eV off."}}, "run_times": {"this_property": ["Our DFT code, r²SCAN single point (26 atoms, 36 k-points): 16 s on 4 vCPUs (AMD EPYC).", "Our DFT code, HSE06 single point with band energies (26 atoms, 36 k-points, bands at 4 k-points): 4.8 min on 16 vCPUs (AMD EPYC).", "Our DFT code, r²SCAN single point with band energies (26 atoms, 72 k-points, bands at 4 k-points): 10 s on 16 vCPUs (AMD EPYC).", "Our DFT code, r²SCAN DFPT Γ-point phonons, permittivity and Born charges with their ground state (26 atoms, 36 k-points, further k-points of its own for the field's response): 1.9 min on 16 vCPUs (AMD EPYC).", "Our DFT code, r²SCAN DFPT Γ-point phonons with their ground state (26 atoms, 108 k-points): 2.4 min on 16 vCPUs (AMD EPYC).", "pydefect, finite-size charge corrections, 13 runs: 2 to 3 s each on 4 vCPUs, summing to 30 s.", "Its runs, timed or not, include those on the perfect crystal, and any on an element, but not those behind its hull of competing phases."]}}